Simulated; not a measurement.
{"formula": "ZrWO4", "space_group": "I4_1/amd", "property": "lattice thermal conductivity", "of": {"temperature_K": 600}, "method": {"name": "the phonons' Boltzmann equation with three-phonon, four-phonon and isotope scattering but none by spins, and wave-like tunnelling between branches, on forces from r²SCAN+U", "program": "The DFT code, phono3py 4.13 and FourPhonon 1.3, with our own scripts for the force constants", "known_error": "In our test of r²SCAN near 300 K on 7 crystals with such strongly damped phonons, it was typically a factor of 1.4 from the measured value, and mostly too low. None of those was a metal or a magnet, or held hydrogen."}, "notes": ["The crystal is taken as perfectly ordered, and any mixing of its elements on one kind of site, as in a solid solution, would usually lower the conductivity, and greatly if their masses differ widely.", "The conductivity is a mean over directions, for the perfect lattice as it is at 0 K, whether or not that survives to this temperature.", "The force constants were fitted to the forces in 76 randomly displaced supercells, with Born charges found by perturbation theory with PBEsol+U, on the crystal as relaxed in that, with a U of 6.2 eV on W.", "The forces are those of the ferromagnetic state that was calculated, at 0 K. Heat that the spins carry is left out, and so is their scattering of phonons. That scattering would lower the lattice's part, above all where the spins are disordered. In our test at 300 K, MnF₂, MnO and MnTe, and NiO and Fe₂O₃ with a U, came out at 0.7 to 1.4 times their measured conductivities, but Cr₂O₃ at 3.4 times.", "The strongest bonds set the cubic forces' share, which says little of a loosely held atom.", "The carriers' medians are weighted by the heat that each mode carries, and that of the free path needn't be the product of the other two. These medians follow whichever modes still carry the heat, so more scattering can raise them.", "Branches are counted from the lowest at each wavevector.", "The phonons' mesh has 810 wavevectors, and a listed mode's share of the heat is that of all its equivalent wavevectors together. The modes nearest Γ also stand for the longer waves that the mesh misses, so their shares, and those of the lowest frequencies, depend on the mesh.", "Tunnelling between branches is in the conductivity, and is left out of the shares of the heat and of the medians.", "The grains' walls are taken to scatter every phonon. The values by axis within one grain have the bulk crystal's tunnelling.", "The heat capacity and the diffusivity too are the vibrations' alone.", "Wavevectors q are in the reciprocal axes of the conventional cell.", "The values leave out spin–orbit coupling.", "The remaining notes are on the crystal's structure and ground state.", "The gap in r²SCAN+U may be too narrow, but a U on Mo or W can also open a gap in a crystal that is really a metal.", "The magnetic orders were compared without spin–orbit coupling, which is strong on W, and can change which is lowest.", "r²SCAN+U can choose the wrong magnetic order, or give one to a crystal that really has none."], "caution": "Some of these results are doubtful; see the notes after them.", "structure": {"origin_choice": 2, "cell": {"a": 5.026, "c": 10.055}, "sites": [["Zr", "4a", 0, 0.75, 0.125], ["W", "4b", 0, 0.25, 0.375], ["O", "16f", 0.2561, 0, 0]], "relaxed_in": "r²SCAN+U (U = 3 eV on W)", "starting_structure": "a calculated one from the Alexandria database"}, "values": {"conductivity_W_per_m_K": 7.4, "conductivity_by_axis_W_per_m_K": {"a": 7.3, "b": 7.3, "c": 7.5}, "isotopically_pure_conductivity_W_per_m_K": 7.4, "conductivity_in_100_nm_grains_W_per_m_K": 6.2, "conductivity_by_axis_within_one_100_nm_grain_W_per_m_K": {"a": 6.1, "b": 6.1, "c": 6.3}, "frequency_below_which_heat_is_carried_in_100_nm_grains_cm-1": {"50%": 137, "90%": 430}, "percent_of_heat_by_the_lowest_three_branches_in_100_nm_grains": 49, "lattice_thermal_diffusivity_mm2_per_s": 2.0, "isochoric_heat_capacity_MJ_per_m3_K": 3.61, "heat_carriers": {"median_free_path_nm": 9.7, "median_speed_km_per_s": 4.1, "median_lifetime_ps": 3.0, "percent_of_heat_capacity_that_carries_half_the_heat": 1.9}, "frequency_below_which_heat_is_carried_cm-1": {"50%": 105, "90%": 423}, "percent_of_heat_by_frequency_cm-1": {"0 to 50": 10, "50 to 100": 37, "100 to 150": 14, "150 to 200": 7, "200 to 250": 4, "250 to 300": 4, "300 to 350": 4, "350 to 400": 7, "400 to 450": 6, "450 to 500": 2, "over 500": 4}, "percent_of_heat_by_branch": {"1": 18, "2": 23, "3": 17, "4": 1, "5": 1, "6": 2, "7 to 36": 38}, "modes_that_carry_the_most_heat": [{"branch": 2, "at": "q = (1/9, 0, 1/5)", "equivalent_wavevectors": 8, "frequency_cm-1": 47, "speed_km_per_s": 4.5, "lifetime_ps": 24, "percent_of_heat": 4.0}, {"branch": 3, "at": "q = (1/9, 0, 0)", "equivalent_wavevectors": 4, "frequency_cm-1": 59, "speed_km_per_s": 7.7, "lifetime_ps": 13, "percent_of_heat": 3.9}, {"branch": 3, "at": "q = (1/9, 0, 1/5)", "equivalent_wavevectors": 8, "frequency_cm-1": 70, "speed_km_per_s": 6.8, "lifetime_ps": 7.3, "percent_of_heat": 2.8}, {"branch": 3, "at": "q = (0, 0, 1/5)", "equivalent_wavevectors": 2, "frequency_cm-1": 52, "speed_km_per_s": 7.7, "lifetime_ps": 17, "percent_of_heat": 2.2}, {"branch": 1, "at": "q = (1/9, 1/9, 1/5)", "equivalent_wavevectors": 8, "frequency_cm-1": 52, "speed_km_per_s": 4.2, "lifetime_ps": 15, "percent_of_heat": 2.0}, {"branch": 2, "at": "q = (1/9, 1/9, 1/5)", "equivalent_wavevectors": 8, "frequency_cm-1": 55, "speed_km_per_s": 4.2, "lifetime_ps": 15, "percent_of_heat": 2.0}, {"branch": 2, "at": "q = (1/9, 1/9, 0)", "equivalent_wavevectors": 4, "frequency_cm-1": 51, "speed_km_per_s": 4.5, "lifetime_ps": 21, "percent_of_heat": 1.8}, {"branch": 3, "at": "q = (1/9, 1/9, 1/5)", "equivalent_wavevectors": 8, "frequency_cm-1": 82, "speed_km_per_s": 6.3, "lifetime_ps": 4.9, "percent_of_heat": 1.5}], "heat_capacity_weighted_anharmonic_linewidth_percent_of_frequency": 5.4, "cubic_forces_at_classical_thermal_displacements_percent_of_harmonic": 18, "four_phonon_percent_of_heat_carrying_phonons_scattering": 7, "tunnelling_percent_of_conductivity": 17}, "ground_state": {"method": "r²SCAN+U", "program": "dft", "energy_above_hull_meV_per_atom": 42, "magnetic_order": "ferromagnetic"}, "notes_on_the_results": {"notes": ["The conductivity would be 7% higher without four-phonon scattering, and unchanged in the relaxation-time approximation.", "Our own correction for the longest sound waves, which phono3py's mesh samples poorly, gives 8% of the conductivity.", "Tunnelling isn't calculated again for the mean values without four-phonon scattering, with one isotope of each element and in grains, but is held at 1.2 W/(m K).", "By the fitted force constants, the lowest optical mode at Γ is 83 cm⁻¹, moving the atoms mostly along c, with 100% of its kinetic energy on O; and the lowest mode of the waves that double the cell, at the zone-boundary point q = (0, 0, 1), is 104 cm⁻¹, moving the atoms mostly perpendicular to c, with 52% of its kinetic energy on W, 38% on Zr and 10% on O.", "At 600 K its phonons are strongly damped. Heat then also shifts their frequencies, which is left out, and can change the value by a third or more.", "A separate calculation of its harmonic spectrum, by frozen waves, found no imaginary mode at its own wavevectors."]}, "run_times": {"this_property": ["Drawing of randomly displaced supercells: 1 s on 4 vCPUs (AMD EPYC).", "r²SCAN+U single point, 49 runs (spin-polarised): from 17 s (36 atoms, 2×2×2 k-mesh) to 2.1 min (60 atoms, 6 k-points) on 4 vCPUs, summing to 45 min.", "r²SCAN+U single point, 31 runs (spin-polarised): from 11 s (48 atoms, 6 k-points) to 56 s (48 atoms, 2×2×2 k-mesh) on 16 vCPUs, summing to 11 min.", "PBEsol+U single point, 5 runs (12 atoms, spin-polarised): from 5 s (36 k-points, light settings) to 8 s (288 k-points) on 4 vCPUs, summing to 35 s.", "PBEsol+U search for the lowest filling of the orbitals, 2 runs (12 atoms, 16 k-points, spin-polarised, light settings): 3 to 10 s each on 4 vCPUs (Intel Xeon).", "PBEsol+U relaxation (12 atoms, 75 k-points, spin-polarised, 5 steps): 6 s on 4 vCPUs (Intel Xeon 6975P-C).", "PBEsol+U single point with band energies, 3 runs (12 atoms, 288 k-points, spin-polarised): from 12 s (bands at 53 k-points) to 14 s (bands at 54 k-points) on 4 vCPUs (Intel Xeon), summing to 40 s.", "PBEsol+U DFPT permittivity and Born charges with their ground state (12 atoms, 75 k-points, 144-point k-mesh for the field's response in a reduced basis, 768-point k-mesh for the sum of the electric susceptibility, spin-polarised): 9.1 min on 4 vCPUs (Intel Xeon Platinum 8488C).", "phono3py and FourPhonon, phonon Boltzmann transport with three-phonon scattering and randomly sampled four-phonon processes, after a fit of force constants to given forces (12 atoms, 810 three-phonon q-points): 3.1 min on 16 vCPUs (AMD EPYC).", "Together these used 7.3 vCPU-hours."]}}